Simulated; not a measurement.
{"formula": "Tl2SeO4", "space_group": "Pnma", "property": "refractive index and optical absorption", "method": {"name": "r²SCAN by independent particles, moved to HSE06's gap, without excitons, local fields, phonons or spin–orbit coupling", "program": "dft", "known_error": "In our tests on 54 crystals with direct gaps over 1.2 eV, it missed the refractive index measured below the gap by 3% on average, while Abbe numbers were about a quarter too high, and absorption near the edge was often only half the measured."}, "notes": ["If p, d or f levels of Tl form a band edge, spin–orbit coupling mixes them, which can brighten a weak or forbidden transition, though not one that parity forbids, and can shrink the spread between polarisations.", "The onsets share the error of HSE06's gap. In our tests on 56 compounds of Tl, Pb or Bi, HSE06 without spin–orbit coupling missed the measured gap by 0.5 eV on average, and was usually too wide.", "Coordinates of k are in the reciprocal axes of the conventional cell.", "The remaining notes are on the crystal's structure and ground state.", "The gap in r²SCAN is typically 20 to 30% too narrow, by our tests.", "With spin–orbit coupling a gap in r²SCAN is usually too narrow, so it needn't be nearer the real one than the gap without."], "caution": "Some of these results are doubtful; see the notes after them.", "values": {"refractive_index_at_long_wavelengths": 1.97, "electronic_permittivity": 3.89, "refractive_index_at_589_nm": 2.03, "refractive_index_at_589_nm_by_polarisation": {"along a": 2.04, "along b": 2.03, "along c": 2.01}, "birefringence_at_long_wavelengths": 0.025, "birefringence_at_589_nm": 0.029, "abbe_number": 25, "onset_of_direct_absorption_at_1_per_μm_eV": 4.61, "onset_above_band_gap_eV": 0.05, "onset_of_direct_absorption_at_10_per_μm_eV": 4.86, "direct_absorption_at_589_nm_per_μm": 0, "efficiency_of_an_ideal_solar_cell_0.5_μm_thick_by_direct_absorption_percent": 0.0}, "measured": ["Measured: refractive index 1.964 (at 589 nm, greatest principal value).", "Measured: refractive index 1.9592 (at 589 nm, middle principal value).", "Measured: refractive index 1.9493 (at 589 nm, least principal value).", "Measured: refractive index 1.959 (orthorhombic, at 589 nm, middle principal value).", "Measured: refractive index 1.949 (orthorhombic, at 589 nm, least principal value)."], "structure": {"cell": {"a": 8.008, "b": 5.874, "c": 11.257}, "sites": [["Tl", "4c", 0.0153, 0.25, 0.2226], ["Tl", "4c", 0.3252, 0.25, 0.9186], ["Se", "4c", 0.2933, 0.25, 0.5712], ["O", "4c", 0.2537, 0.25, 0.4265], ["O", "4c", 0.4953, 0.25, 0.5982], ["O", "8d", 0.2077, 0.0176, 0.6277]], "relaxed_in": "r²SCAN", "starting_structure": "a measured one from the Crystallography Open Database"}, "ground_state": {"method": "r²SCAN", "program": "dft", "energy_above_hull_meV_per_atom": 0, "magnetic_order": "none"}, "notes_on_the_results": {"notes": ["Every transition is moved up by 0.78 eV, which makes the least direct gap 4.60 eV, as in HSE06. The band gap in HSE06 is 4.56 eV, and without phonons nothing is absorbed between the two.", "The transition across r²SCAN's least direct gap, at a point near k = (0.36, 0, 0), is weak: its Kane energy 2|p|²/m is 0.83 eV, as a mean over polarisations (2.5 along a, 0.00 along b and 0.00 along c). The first transition at that point whose mean Kane energy is 1 eV or more lies 0.15 eV higher.", "Some polarisation reaches 1 per μm at 4.60 eV, and at 4.78 eV all of them do, a spread of 0.18 eV. By axis, it is first reached at 4.60 eV along a, 4.78 eV along b and 4.66 eV along c.", "Up to 12 eV, the mean ε₂, smoothed by 0.1 eV, has peaks of 3.7 at 5.2 eV, 6.6 at 6.9 eV, 4.2 at 9.0 eV and 4.0 at 10.3 eV.", "Spin–orbit coupling, which is left out, narrows the least direct gap by 0.16 eV, and may move the onsets by as much.", "The remaining notes are on the crystal's structure and ground state.", "The ground state's band edges weren't searched for again with spin–orbit coupling, so its gap with that may be too wide."]}, "run_times": {"this_property": ["HSE06 single point with band energies (28 atoms, 18 k-points, bands at 8 k-points): 21 s on 16 vCPUs (AMD EPYC).", "r²SCAN single point with independent-particle optics (28 atoms, 36 k-points, 18-point k-mesh for the optics, 235 bands, k·p interpolation between the k-points): 1.8 min on 4 vCPUs (AMD EPYC).", "r²SCAN single point with independent-particle optics (28 atoms, 36 k-points, 1 k-point for the optics, 55 empty bands): 45 s on 4 vCPUs (AMD EPYC).", "Together these used 16 vCPU-minutes."]}}